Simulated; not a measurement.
{"formula": "Rb3As2Br6Cl3", "space_group": "P-3m1", "property": "orbital make-up of the electronic states", "method": {"name": "r²SCAN+rVV10, with Löwdin's projections of the states", "program": "our DFT code", "known_error": "In our tests on 61 crystals, our DFT code and VASP agreed within 0.05 eV on a centre and 1 point on a share nine times in ten, but another choice of orbitals often changes a share by 10 to 60% of itself, and typically moves a centre by 0.1 eV, or by 0.3 for an early metal's d and 0.7 for a metal's p."}, "notes": ["Our DFT code projects the states on free atoms' orbitals, made orthogonal by Löwdin's method, and our own script averages over energy, so counts and shares are approximate.", "A shell's centre is the mean energy of the middle 80% of its filled states, over all its element's atoms, and its marks are the means around their 10% and 90% points. Its count includes its share of the bonds, so a formally empty shell has one too.", "Energies are from the valence-band top, and states are counted down to −17 eV. A shell may have gaps between its marks, so its centre is a mean and needn't be a level. Weight in a distant band can pull a mark far out, and the centre too.", "The shares of the highest filled and the lowest empty state are means over any states that are degenerate with them. Those within 0.3 eV can differ, since a flatter band nearby can outweigh that state.", "The rest of the states lies in shells that aren't named, such as most elements' outer s, or in no orbital, as between the atoms. Most metals' empty p shells aren't projected on, so their neighbours' counts and shares take in part of that weight.", "These states are calculated without spin–orbit coupling, which would split Br 4p and Rb 4p.", "The remaining notes are on the crystal's structure and ground state.", "The gap of a halide in r²SCAN+rVV10 is typically 25 to 35% too narrow, by our tests."], "structure": {"cell": {"a": 7.38, "c": 9.046}, "sites": [["Rb", "1a", 0, 0, 0], ["Rb", "2d", "1/3", "2/3", 0.3087], ["As", "2d", "1/3", "2/3", 0.8184], ["Br", "6i", 0.1696, 0.8304, 0.6696], ["Cl", "3e", 0.5, 0, 0]], "relaxed_in": "r²SCAN+rVV10", "starting_structure": "a calculated one, made by putting other elements into a structure from the Materials Project or the Crystallography Open Database and relaxing it with the learned potential PET-OMat"}, "values": {"filled_shells": {"Rb 4p": {"electrons_per_atom": 6.0, "centre_eV": -9.88, "lower_mark_eV": -9.9, "upper_mark_eV": -9.8}, "As 4s": {"electrons_per_atom": 1.9, "centre_eV": -9.67, "lower_mark_eV": -15.5, "upper_mark_eV": -0.9}, "As 4p": {"electrons_per_atom": 2.4, "centre_eV": null, "lower_mark_eV": null, "upper_mark_eV": -2.8}, "Br 4p": {"electrons_per_atom": 5.4, "centre_eV": -2.11, "lower_mark_eV": -4.2, "upper_mark_eV": -1.0}, "Cl 3p": {"electrons_per_atom": 5.5, "centre_eV": -2.2, "lower_mark_eV": -4.3, "upper_mark_eV": -1.2}}, "shares_within_0.3_eV_of_the_valence_band_top_percent": {"Br 4p": 51, "Cl 3p": 26, "As 4s": 20, "As 4p": 2, "the rest": 1}, "shares_within_0.3_eV_of_the_conduction_band_bottom_percent": {"As 4p": 60, "Br 4p": 26, "As 4s": 1, "Cl 3p": 1, "the rest": 11}, "shares_of_the_highest_filled_state_percent": {"Br 4p": 54, "Cl 3p": 23, "As 4s": 22, "the rest": 1}, "shares_of_the_lowest_empty_state_percent": {"As 4p": 60, "Br 4p": 26, "As 4s": 3, "the rest": 12}}, "ground_state": {"method": "r²SCAN+rVV10", "program": "our DFT code", "energy_above_hull_meV_per_atom": 2, "magnetic_order": "none"}, "notes_on_the_results": {"notes": ["Part of As 4p lies far down, among the s bands, which pull its lower mark down to −13.7 eV, and can pull its centre too, which comes out at −5.13 eV, so neither is given as a value.", "The highest energy at which Rb 4p holds most of the states is −9.76 eV, with no empty range between that and the next filled states."]}, "run_times": {"this_property": ["Our DFT code, r²SCAN+rVV10 single point with density of states (14 atoms, 48 k-points, 486-point k-mesh for the density of states): 27 s on 16 vCPUs (Intel Xeon)."]}}